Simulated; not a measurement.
{"formula": "Pd2RuSe2", "space_group": "Ibam", "property": "band gap", "method": {"name": "HSE06, without phonons or spin–orbit coupling", "program": "dft", "known_error": "In our tests HSE06 closed several narrow gaps, of up to 0.3 eV, and an optical one of 0.75 eV. A zero can also be false where the real crystal has a lower symmetry."}, "notes": ["The calculation keeps the crystal's symmetry, so it could miss a gap that needs orbitals or charges to order, or atoms to pair."], "values": {"band_gap_eV": 0.0}, "structure": {"cell": {"a": 5.989, "b": 10.552, "c": 5.381}, "sites": [["Pd", "8j", 0.1124, 0.3883, 0], ["Ru", "4a", 0, 0, 0.25], ["Se", "8j", 0.2099, 0.1487, 0]], "relaxed_in": "r²SCAN", "starting_structure": "a calculated one from the Alexandria database"}, "ground_state": {"method": "r²SCAN", "program": "dft", "energy_above_hull_meV_per_atom": 57, "band_gap_eV": 0.0, "magnetic_order": "none"}, "run_times": {"this_property": ["HSE06 single point with band energies (10 atoms, 5×5×5 k-mesh, bands at 13 k-points): 46 s on 16 vCPUs (AMD EPYC).", "HSE06 single point (10 atoms, 5×5×5 k-mesh): 31 s on 16 vCPUs (AMD EPYC).", "Together these used 21 vCPU-minutes."]}}